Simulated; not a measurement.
{"formula": "ScAl3C3", "space_group": "P6_3/mmc", "property": "electric field gradients and quadrupole couplings", "method": {"name": "r²SCAN", "program": "dft", "known_error": "In our tests on 74 crystals, 83 quadrupole couplings of various elements lay typically 10% from the measured ones, and within 25% four times in five, though small ones can be far off."}, "notes": ["The gradients are for atoms at rest. Vzz is the tensor's principal value of largest size. A coupling is the size of eQVzz/h, for the isotope's tabulated quadrupole moment Q (Stone, IAEA, INDC(NDS)-0833, 2021). A site's number counts its element's sites in the structure's order.", "The remaining notes are on the crystal's structure and ground state.", "In an intermetallic compound, boride, carbide or silicide of a transition metal, the gap in r²SCAN can be too wide as well as too narrow."], "values": {"sites": {"Sc": {"Vzz_1e21_V_per_m2": -0.157, "asymmetry": 0.0, "isotope": "45Sc", "quadrupole_coupling_size_MHz": 0.834, "highest_NQR_line_MHz": 0.179}, "Al1": {"Vzz_1e21_V_per_m2": 7.4, "asymmetry": 0.0, "Vzz_axis": "along c", "isotope": "27Al", "quadrupole_coupling_size_MHz": 26.2, "highest_NQR_line_MHz": 7.87}, "Al2": {"Vzz_1e21_V_per_m2": -0.32, "asymmetry": 0.0, "Vzz_axis": "along c (towards a neighbouring C)", "isotope": "27Al", "quadrupole_coupling_size_MHz": 1.12, "highest_NQR_line_MHz": 0.337}, "C1": {"Vzz_1e21_V_per_m2": 1.08, "asymmetry": 0.0}, "C2": {"Vzz_1e21_V_per_m2": 0.168, "asymmetry": 0.0}}}, "structure": {"cell": {"a": 3.346, "c": 16.722}, "sites": [["Sc", "2a", 0, 0, 0], ["Al", "2c", "1/3", "2/3", 0.25], ["Al", "4f", "1/3", "2/3", 0.6295], ["C", "2d", "1/3", "2/3", 0.75], ["C", "4f", "1/3", "2/3", 0.0869]], "relaxed_in": "r²SCAN", "starting_structure": "a calculated one from the Materials Project"}, "ground_state": {"method": "r²SCAN", "program": "dft", "energy_above_hull_meV_per_atom": 0, "magnetic_order": "none"}, "notes_on_the_results": {"notes": ["By Löwdin's projections, Al1's p orbital along the axis of Vzz holds 0.43 electrons, and the two across it 0.53 each on average; Al2's p orbital along the axis of Vzz holds 0.57 electrons, and the two across it 0.54 each on average. These counts move charge from anions to cations, so they compare only between sites with like neighbours, and to about 0.03 electron. In our tests an imbalance of under 0.2 electron followed the gradient poorly.", "The remaining notes are on the crystal's structure and ground state.", "The crystal's relaxation began in space group P6_3mc with 14 atoms in the primitive cell, and ended within 0.03 Å of the higher symmetry of space group P6_3/mmc."]}, "run_times": {"this_property": ["r²SCAN single point with electric field gradients (14 atoms, 363 k-points): 7 s on 4 vCPUs (AMD EPYC).", "r²SCAN single point (14 atoms, 363 k-points): 10 s on 4 vCPUs (AMD EPYC).", "Together these used 68 vCPU-seconds."]}}